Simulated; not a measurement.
{"formula": "Bi2Sn4Se7", "space_group": "C2/m", "property": "Seebeck coefficient against doping and temperature", "of": {"carriers": "electrons"}, "method": {"name": "Boltzmann equation at a constant relaxation time, on HSE06's bands with spin–orbit coupling, as our own script fitted them to its levels and r²SCAN's", "program": "The DFT code and BoltzTraP2 26.3.1", "known_error": "In our tests on five undoped semimetals at 300 K, it had the wrong sign in two, and missed the measured coefficients by 8 to 79 μV/K, while it gave another, Fe₂VAl, a false gap of about 1 eV. In later tests with the DFT code on ScAs and WSi₂, whose bands overlap by over 1 eV, it had the right signs, and missed their small coefficients by up to 7 μV/K. In our tests on 16 doped crystals with gaps under 1 eV in r²SCAN, it missed 66 measured coefficients by 20 μV/K in the median, and nine in ten by under 70. Our checks add no k-points between the lines that a note describes, so a value can occasionally be off by several times what they show, above all where many bands cross near an edge, as in a supercell."}, "notes": ["Each mass is that of one parabolic band with as many electrons and the same conductivity or Seebeck coefficient. Those are of the electrons alone, and count the undoped crystal's own among them.", "The values without an axis are for grains of all orientations side by side. In so low a symmetry the axes are the conductivity's principal ones, which are found anew at each doping and temperature.", "While one sign of carrier conducts, the coefficient depends on how the relaxation time changes with energy, and not on its length. The second set of values has scattering in proportion to the density of states, which in doped crystals missed measurements by more, nearly always falling short, and sometimes had the wrong sign. Among undoped semimetals it had the measured sign in CoSi, NbP, NbAs, TaAs and ScAs, but on r²SCAN's bands not in Fe₂VAl.", "Doping only moves the Fermi level in the static crystal's bands, which is crude at 10²¹ per cm³. Phonon drag and polarons are left out, and whether the crystal can be so doped or so heated isn't calculated."], "caution": "Some of these results are doubtful; see the notes after them.", "structure": {"cell": {"a": 13.391, "b": 5.937, "c": 9.414, "beta": 98.72}, "sites": [["Bi", "4i", 0.2109, 0, 0.1452], ["Sn", "4i", 0.0744, 0, 0.7337], ["Sn", "4i", 0.3586, 0, 0.5577], ["Se", "2a", 0, 0, 0], ["Se", "4i", 0.1475, 0, 0.4314], ["Se", "4i", 0.2819, 0, 0.8661], ["Se", "4i", 0.4202, 0, 0.2858]], "relaxed_in": "r²SCAN+rVV10", "starting_structure": "a calculated one from the Materials Project"}, "values": {"net_doping_per_cm3": [1e+18, 1e+19, 1e+20, 1e+21], "seebeck_coefficient_microvolt_per_K": {"300 K": [-60, -72, -100, -8], "600 K": [-50, -54, -83, -33], "900 K": [-42, -43, -60, -57]}, "seebeck_coefficient_with_scattering_by_density_of_states_microvolt_per_K": {"300 K": [-16, -15, -19, -28], "600 K": [-29, -30, -32, -39], "900 K": [-34, -35, -39, -43]}, "seebeck_coefficient_by_axis_microvolt_per_K": {"best conducting": {"300 K": [-80, -90, -100, -7], "600 K": [-58, -62, -89, -30], "900 K": [-43, -45, -61, -51]}, "second": {"300 K": [-57, -74, -113, -11], "600 K": [-79, -82, -101, -43], "900 K": [-88, -89, -97, -74]}, "third": {"300 K": [29, 17, -66, -10], "600 K": [36, 32, -10, -33], "900 K": [41, 39, 18, -50]}}, "conductivity_over_relaxation_time_1e18_per_ohm_m_s": {"300 K": [9.7, 10, 19, 64], "600 K": [19, 19, 22, 60], "900 K": [26, 27, 28, 57]}, "conductivity_over_relaxation_time_by_axis_1e18_per_ohm_m_s": {"best conducting": {"300 K": [19, 20, 38, 130], "600 K": [36, 36, 43, 120], "900 K": [52, 52, 56, 110]}, "second": {"300 K": [6.6, 6.9, 13, 46], "600 K": [13, 13, 16, 45], "900 K": [17, 17, 19, 45]}, "third": {"300 K": [4.1, 4.0, 5.0, 16], "600 K": [7.4, 7.4, 7.3, 15], "900 K": [10, 10, 10, 15]}}, "undoped_seebeck_coefficient_microvolt_per_K": {"300 K": -58, "600 K": -50, "900 K": -41}, "undoped_seebeck_coefficient_with_scattering_by_density_of_states_microvolt_per_K": {"300 K": -16, "600 K": -29, "900 K": -34}, "undoped_seebeck_coefficient_by_axis_microvolt_per_K": {"best conducting": {"300 K": -79, "600 K": -57, "900 K": -42}, "second": {"300 K": -55, "600 K": -79, "900 K": -88}, "third": {"300 K": 30, "600 K": 37, "900 K": 41}}, "undoped_conductivity_over_relaxation_time_1e18_per_ohm_m_s": {"300 K": 9.7, "600 K": 19, "900 K": 26}, "undoped_conductivity_over_relaxation_time_by_axis_1e18_per_ohm_m_s": {"best conducting": {"300 K": 18, "600 K": 36, "900 K": 51}, "second": {"300 K": 6.5, "600 K": 13, "900 K": 17}, "third": {"300 K": 4.1, "600 K": 7.4, "900 K": 10}}, "undoped_carriers_of_each_sign_per_cm3": {"300 K": 2.9e+19, "600 K": 9.3e+19, "900 K": 1.8e+20}, "fermi_level_above_the_conduction_band_bottom_eV": {"300 K": [0.04, 0.04, 0.09, 0.26], "600 K": [0.03, 0.04, 0.07, 0.26], "900 K": [0.03, 0.04, 0.06, 0.26]}, "conductivity_mass_in_electron_masses": {"300 K": [0.14, 0.14, 0.17, 0.44], "600 K": [0.23, 0.23, 0.25, 0.48], "900 K": [0.31, 0.32, 0.33, 0.51]}, "seebeck_mass_in_electron_masses": {"300 K": [0.93, 0.95, 1.0, 0.28], "600 K": [0.99, 0.99, 0.98, 0.58], "900 K": [0.92, 0.92, 0.91, 0.73]}, "highest_power_factor_over_relaxation_time_1e10_W_per_m_K2_s": {"300 K": 20, "600 K": 24, "900 K": 24}, "doping_at_that_power_factor_per_cm3": {"300 K": 1e+20, "600 K": 3e+20, "900 K": 5e+20}, "seebeck_coefficient_at_that_power_factor_microvolt_per_K": {"300 K": -93, "600 K": -87, "900 K": -75}, "with_a_coefficient_of_at_least_100_microvolt_per_K": {"highest_power_factor_over_relaxation_time_1e10_W_per_m_K2_s": {"300 K": 19}, "doping_at_that_power_factor_per_cm3": {"300 K": 1e+20}, "seebeck_coefficient_at_that_power_factor_microvolt_per_K": {"300 K": -100}}, "overlap_of_these_bands_eV": 0.11}, "ground_state": {"method": "r²SCAN+rVV10", "program": "dft", "energy_above_hull_meV_per_atom": 58, "magnetic_order": "none"}, "notes_on_the_results": {"notes": ["The bands are r²SCAN's, corrected by a fit to HSE06's own levels at 36 k-points. Near the edges the fit misses a point that is left out of it by about 3 meV, on average.", "The bands have an overlap of 0.11 eV. A narrow gap or an overlap can change much with the method, and these results with it. HSE06 was made self-consistent on a thin k-mesh, which can widen a narrow gap by about 0.05 eV.", "Within 0.3 eV of their bottom, the conduction bands have minima at the zone-boundary point k = (0.5, 0.5, 0) (2 valleys) and at a point near k = (0.61, 0.33, −0.56) (4 valleys, 0.03 eV higher). Here k is in the reciprocal axes of the conventional cell. Valleys with a barrier of under 15 meV between them count as one. Where two bands cross, the interpolation can make the crossing look like a valley.", "The sums count the calculated bands' states within 1.2 eV of the band edges, with BoltzTraP2's limit on the Fermi function's argument (fd._FD_XMAX) set to 60. For the second set, our script finds the mean squared velocity at each energy in bins of 0.005 meV, on up to eight randomly shifted k-meshes.", "BoltzTraP2 interpolated the bands from 2,999 k-points that symmetry leaves distinct, and misses further points near the edges by about 1 meV. The crystal's lattice planes lie up to 9.3 Å apart, so each k-point near a band edge was put on a line of 16 across the zone, at right angles to those planes. As a check, the sums were repeated with lines of half as many, and with a Fourier series that is smoother from one line to the next, and on a coarser mesh of the interpolated bands, each time with other random shifts. That changes the given tables of Seebeck coefficients and conductivities by 3% or less, with a coefficient's size taken as at least 86 μV/K and at most 500.", "If the real crystal has a gap, even HSE06 may leave it too narrow or closed, since the structure was relaxed without one, which can move the bonds that set it.", "The undoped crystal's own electrons and holes change the coefficient by 10 μV/K or more up to 10²⁰ per cm³ at 300 K, up to 10²⁰ at 600 K and up to 10²⁰ at 900 K, and the second set's often at heavier doping and lower temperature too. Those values hang on the overlap, and on giving electrons and holes the same relaxation time.", "The undoped values hang on the overlap, and the coefficient above all on the assumption that electrons and holes have the same relaxation time.", "The highest power factor is sought among the dopings of 10¹⁷ to 10²¹ per cm³ that give the coefficient the carriers' own sign, and leave the Fermi level within 0.5 eV of the overlap. At 300, 600 and 900 K its coefficient is under 100 μV/K in size, so the carriers' own conduction of heat would leave a poor thermoelectric.", "The remaining notes are on the crystal's structure and ground state.", "The ground state's bands, in r²SCAN+rVV10, touch or overlap only slightly, and that functional can close a real gap."]}, "run_times": {"this_property": ["r²SCAN single point, 3 runs (13 atoms): from 8 s (30 k-points) to 33 s (240 k-points) on 4 vCPUs, summing to 59 s.", "r²SCAN single point with band energies, 2 runs (13 atoms, 120 k-points): 26 s (bands at 37 k-points) and 2.5 min (bands at 164 k-points) on 4 vCPUs.", "r²SCAN+SOC single point with band energies, 15 runs (13 atoms, 162 k-points): from 27 s (bands at 22 k-points) to 3.4 min (bands at 68 k-points) on 16 vCPUs, summing to 24 min.", "Gaussian-process model of a hybrid's correction to the bands, 3 runs: 1 to 2 s each on 4 vCPUs (AMD EPYC), summing to 5 s.", "HSE06+SOC single point with band energies, 5 runs (13 atoms, 15 k-points, bands at 6 k-points, light settings): 82 s to 2.5 min each on 32 vCPUs (Intel Xeon), summing to 9.6 min.", "r²SCAN+SOC single point with band energies, 30 runs (13 atoms, 162 k-points): from 76 s to 13 min (both of those: bands at 77 k-points) on 16 vCPUs (Intel Xeon), summing to 1.7 h.", "BoltzTraP2, band interpolation and Boltzmann transport, 2 runs (13 atoms, 8 bands, 2,999 irreducible k-points): 1.8 to 1.9 min each on 16 vCPUs.", "BoltzTraP2, band interpolation and Boltzmann transport, 2 runs (13 atoms, 8 bands): 70 s (2,167 irreducible k-points) and 73 s (2,999 irreducible k-points) on 4 vCPUs (AMD EPYC).", "BoltzTraP2, band interpolation and search for valleys (13 atoms, 8 bands, 698 irreducible k-points): 15 s on 4 vCPUs (AMD EPYC).", "Together these used 40 vCPU-hours."]}}